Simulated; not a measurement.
{"formula": "Nd4MnOSe6", "space_group": "P6_3mc", "property": "effective masses", "method": {"name": "r²SCAN without spin–orbit coupling or phonons, as the bare bands' conductivity masses, averaged over each edge's carriers at 300 K", "program": "Our DFT code and BoltzTraP2 26.3.1", "known_error": "We have no test on magnets, whose masses depend strongly on the functional."}, "notes": ["A carrier's mass is the harmonic mean over directions.", "The distance to the next band is the least at one k-point, among the states within 0.1 eV of the edge.", "Real 4f levels, which are left out, can lie within the gap, and then take the place of a band edge.", "The moments are held in their order, which a real crystal may have lost at 300 K. Another order, even of nearly the same energy, can halve or double a heavy mass.", "The remaining notes are on the crystal's structure and ground state.", "Nd is calculated as trivalent, with its 4f electrons held in the core, so their moment and levels are left out. Its PAW file is pslibrary's, regenerated with an added f projector that was set by agreement with VASP.", "r²SCAN can choose the wrong magnetic order, or give one to a crystal that really has none."], "caution": "Some of these results are doubtful; see the notes after them.", "structure": {"cell": {"a": 9.671, "c": 7.012}, "sites": [["Nd", "2b", "1/3", "2/3", 0], ["Nd", "6c", 0.2008, 0.7992, 0.454], ["Mn", "2a", 0, 0, 0.2851], ["O", "2b", "1/3", "2/3", 0.3355], ["Se", "6c", 0.1266, 0.8734, 0.0587], ["Se", "6c", 0.4689, 0.5311, 0.7381]], "relaxed_in": "r²SCAN", "starting_structure": "a measured one from the Crystallography Open Database"}, "values": {"electron_mass_mₑ": 2.5, "electron_masses_by_direction_mₑ": {"in the ab plane": 2.8, "along c": 2.0}, "electron_density_of_states_mass_mₑ": 3.1, "effective_density_of_conduction_states_at_300_K_per_cm3": 1.4e+20, "conduction_bottom_at": "H", "distance_to_the_next_conduction_band_of_its_spin_eV": 0.05, "hole_mass_mₑ": 1.6, "hole_masses_by_direction_mₑ": {"in the ab plane": 1.8, "along c": 1.5}, "hole_density_of_states_mass_mₑ": 3.1, "effective_density_of_valence_states_at_300_K_per_cm3": 1.4e+20, "valence_top_at": "A", "distance_to_the_next_valence_band_of_its_spin_eV": 0.0}, "ground_state": {"method": "r²SCAN", "program": "our DFT code", "energy_above_hull_meV_per_atom": 18, "magnetic_order_without_4f_moments": "antiferromagnetic"}, "notes_on_the_results": {"notes": ["Two bands of one spin meet at the valence top, to within 5 meV.", "HSE06 puts the valence top at M, so the holes' masses may differ from these.", "The remaining notes are on the crystal's structure and ground state.", "Without a U, the gap in r²SCAN of a compound with moments on an open d shell can be several times too narrow."]}, "run_times": {"this_property": ["Our DFT code, r²SCAN single point with band energies, 6 runs (24 atoms, 96 k-points, spin-polarised): from 66 s (bands at 24 k-points) to 7.3 min (bands at 320 k-points) on 16 vCPUs (AMD EPYC), summing to 22 min.", "BoltzTraP2, band interpolation and Boltzmann transport (24 atoms, 12 bands, 421 irreducible k-points): 14 s on 4 vCPUs (AMD EPYC).", "Together these used 5.9 vCPU-hours."]}}